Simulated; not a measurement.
{"formula": "Mg3HgPo4", "space_group": "P-43m", "property": "refractive index and optical absorption", "method": {"name": "r²SCAN+rVV10 by independent particles, moved to HSE06's gap, without excitons, local fields, phonons or spin–orbit coupling", "program": "dft", "known_error": "In our test on PbTe, whose gap spin–orbit coupling nearly closes, this method falsely made it a solar cell of 28% efficiency."}, "notes": ["The onsets share the error of HSE06's gap. We have no test against measurement on compounds of Po or At, and in our tests on 56 of Tl, Pb or Bi, HSE06 without spin–orbit coupling missed the measured gap by 0.5 eV on average, and was usually too wide.", "The remaining notes are on the crystal's structure and ground state.", "Nearly all the compounds of Po from which the hull is built are copies of like elements' compounds, so a missing competing phase is likelier than usual.", "Without spin–orbit coupling, the gap in r²SCAN+rVV10 of a compound of Pb, Bi or Po can be far wider than the real one, as it is in PbTe and Bi₂Te₃.", "With spin–orbit coupling a gap in r²SCAN+rVV10 is usually too narrow, so it needn't be nearer the real one than the gap without."], "caution": "Some of these results are doubtful; see the notes after them.", "structure": {"cell": {"a": 6.653}, "sites": [["Mg", "3c", 0, 0.5, 0.5], ["Hg", "1a", 0, 0, 0], ["Po", "4e", 0.2539, 0.2539, 0.2539]], "relaxed_in": "r²SCAN+rVV10", "starting_structure": "a guess, made by putting other elements into another crystal's structure, with its cell estimated from like compounds, by learned potentials and a fit to DFT's volumes"}, "values": {"refractive_index_at_long_wavelengths": 2.9, "electronic_permittivity": 8.39, "refractive_index_at_589_nm": 3.23, "abbe_number": null, "onset_of_direct_absorption_at_1_per_μm_eV": 0.93, "onset_above_band_gap_eV": 0.04, "onset_of_direct_absorption_at_10_per_μm_eV": 1.86, "direct_absorption_at_589_nm_per_μm": 14, "efficiency_of_an_ideal_solar_cell_0.5_μm_thick_by_direct_absorption_percent": 27.5}, "ground_state": {"method": "r²SCAN+rVV10", "program": "dft", "energy_above_hull_meV_per_atom": 21, "magnetic_order": "none"}, "notes_on_the_results": {"notes": ["Spin–orbit coupling takes much of HSE06's gap, so this spectrum, which lacks it, may be far from the real one.", "Every transition is moved up by 0.25 eV, which makes the least direct gap 0.89 eV, as in HSE06. That is also its band gap.", "The transition across r²SCAN+rVV10's least direct gap, at Γ, is allowed: its Kane energy 2|p|²/m is 10.65 eV, as a mean over polarisations. That is summed over the 3 transitions within about 0.03 eV of the lowest.", "Up to 8 eV, the mean ε₂, smoothed by 0.1 eV, has peaks of 7.9 at 2.6 eV, 14 at 4.9 eV and 8.6 at 6.3 eV.", "Light of 589 nm lies above the direct gap, so the index there is the real part of a complex one, which we haven't tested and which can change fast with the wavelength. The index doesn't rise from 656 nm to 486, where it is 3.21 and 3.21, so it has no Abbe number.", "Sunlight (AM1.5G) offers 52.1 mA/cm² above the band gap of 0.89 eV, of which a film 500 nm thick on a mirror, with no reflection at its front, absorbs 49.9. With only the radiative loss of a perfect absorber with that gap, a film's efficiency would be 27.5%.", "Spin–orbit coupling, which is left out, narrows the least direct gap by 0.79 eV, and may move the onsets by as much. A solar cell's efficiency could be far from this one.", "Spin–orbit coupling may invert these bands, which would make this spectrum's edge false."]}, "run_times": {"this_property": ["HSE06 single point with band energies (8 atoms, 54 k-points, bands at 1 k-point): 58 s on 16 vCPUs (Intel Xeon).", "r²SCAN+rVV10 single point with independent-particle optics, 2 runs (8 atoms, 108 k-points): 31 s (1 k-point for the optics, 15 empty bands) and 4.6 min (51 empty bands, k·p interpolation between the k-points) on 4 vCPUs (Intel Xeon).", "Together these used 36 vCPU-minutes."]}}